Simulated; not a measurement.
{"formula": "EuBe2P2", "space_group": "P-3m1", "property": "Bader charges", "method": {"name": "r²SCAN, with Bader's analysis of the density", "program": "our DFT code", "known_error": "In our tests on over 100 crystals, our DFT code's and VASP's mean charges of an element differed by 0.01 e in the median, and by about 0.3 e at most, in perchlorates, where our DFT code's match a calculation with all the electrons."}, "notes": ["A Bader charge is not an oxidation state: in a salt it's usually smaller, and in an alloy it also counts how the atoms share the space.", "Our own script averages the atoms' charges, and gives any maximum of the density on a bond between two like atoms of a non-metal or metalloid to those atoms.", "Electrons between the atoms, as in an electride, count as an atom's unless the density has a maximum there.", "The remaining notes are on the crystal's structure and ground state.", "r²SCAN can make the volume of a compound of divalent Eu 5% too small.", "r²SCAN can choose the wrong magnetic order in a metal."], "caution": "The crystal's structure or ground state is in some doubt; see the notes after the results.", "values": {"mean_charges_e": {"Eu": 1.34, "Be": 1.6, "P": -2.27}, "mean_basin_volumes_Å3": {"Eu": 18.8, "Be": 2.5, "P": 29.7}}, "structure": {"cell": {"a": 3.778, "c": 6.729}, "sites": [["Eu", "1a", 0, 0, 0], ["Be", "2d", "1/3", "2/3", 0.3775], ["P", "2d", "1/3", "2/3", 0.7098]], "relaxed_in": "r²SCAN", "starting_structure": "a calculated one, made by putting other elements into a structure from the Materials Project or the Crystallography Open Database and relaxing it with the learned potential PET-OMat"}, "ground_state": {"method": "r²SCAN", "program": "our DFT code", "energy_above_hull_meV_per_atom": 0, "magnetic_order": "ferromagnetic"}, "notes_on_the_results": {"notes": ["The remaining notes are on the crystal's structure and ground state.", "r²SCAN puts europium's filled 4f states too high, which often closes a gap, and then makes its magnetic order unreliable. In that functional the crystal's electrons nearly fill whole bands, so the real one may well be a semiconductor."]}, "run_times": {"this_property": ["Our DFT code, r²SCAN single point with Bader charges (5 atoms, 1,352 k-points, spin-polarised): 37 s on 4 vCPUs (Intel Xeon)."]}}